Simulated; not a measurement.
{"formula": "Ba2Cu15Zn2", "space_group": "R-3m", "property": "electric field gradients and quadrupole couplings", "method": {"name": "r²SCAN", "program": "dft", "known_error": "In our tests on 74 crystals, 83 quadrupole couplings of various elements lay typically 10% from the measured ones, and within 25% four times in five, though small ones can be far off."}, "notes": ["The gradients are for atoms at rest. Vzz is the tensor's principal value of largest size. A coupling is the size of eQVzz/h, for the isotope's tabulated quadrupole moment Q (Stone, IAEA, INDC(NDS)-0833, 2021). A site's number counts its element's sites in the structure's order."], "caution": "Some of these results are doubtful; see the notes after them.", "structure": {"cell": {"a": 8.789, "c": 12.747}, "sites": [["Ba", "6c", 0, 0, 0.3534], ["Cu", "9d", 0.5, 0, 0.5], ["Cu", "18f", 0.2837, 0, 0], ["Cu", "18h", 0.1582, 0.8418, 0.1744], ["Zn", "6c", 0, 0, 0.0978]], "relaxed_in": "r²SCAN", "starting_structure": "a guess, made by putting other elements into a known structure and scaling its cell"}, "values": {"sites": {"Ba": {"Vzz_1e21_V_per_m2": 8.17, "asymmetry": 0.0, "isotope": "137Ba", "quadrupole_coupling_size_MHz": 46.6, "highest_NQR_line_MHz": 23.3}, "Cu1": {"Vzz_1e21_V_per_m2": 3.27, "asymmetry": 0.52, "Vzz_axis": "at 61° to its shortest bond (to Cu)", "isotope": "63Cu", "quadrupole_coupling_size_MHz": 17.4, "highest_NQR_line_MHz": 9.07}, "Cu2": {"Vzz_1e21_V_per_m2": -4.11, "asymmetry": 0.09, "Vzz_axis": "at 21° to its shortest bond (to Cu)", "isotope": "63Cu", "quadrupole_coupling_size_MHz": 21.8, "highest_NQR_line_MHz": 10.9}, "Cu3": {"Vzz_1e21_V_per_m2": -5.0, "asymmetry": 0.87, "Vzz_axis": "at right angles to c", "isotope": "63Cu", "quadrupole_coupling_size_MHz": 26.6, "highest_NQR_line_MHz": 14.9}, "Zn": {"Vzz_1e21_V_per_m2": 2.38, "asymmetry": 0.0, "isotope": "67Zn", "quadrupole_coupling_size_MHz": 7.01, "highest_NQR_line_MHz": 2.1}}}, "ground_state": {"method": "r²SCAN", "program": "dft", "energy_above_hull_meV_per_atom": 71, "magnetic_order": "none"}, "notes_on_the_results": {"notes": ["By Löwdin's projections, Cu1's d orbitals hold 9.78 electrons, and dxy + dx²−y² − (dxz + dyz)/2 − dz² is −0.01, with z along the axis of Vzz; Cu2's d orbitals hold 9.80 electrons, and dxy + dx²−y² − (dxz + dyz)/2 − dz² is +0.01, with z along the axis of Vzz; Cu3's d orbitals hold 9.79 electrons, and dxy + dx²−y² − (dxz + dyz)/2 − dz² is +0.02, with z along the axis of Vzz. These counts move charge from anions to cations, so they compare only between sites with like neighbours, and to about 0.03 electron. A positive imbalance makes Vzz more positive, but uneven p orbitals, which aren't counted, often outweigh it.", "At Ba and Zn, a coarser mesh of k-points may change the gradient by up to a quarter, or by 0.04 × 10²¹ V/m² where it is small.", "Where the asymmetry is near 1, Vzz's sign and axis say little."]}, "run_times": {"this_property": ["r²SCAN single point with electric field gradients, 2 runs (19 atoms): 36 s (864 k-points) and 41 s (400 k-points) on 16 vCPUs (Intel Xeon).", "r²SCAN single point (19 atoms, 400 k-points): 60 s on 16 vCPUs (Intel Xeon).", "Together these used 37 vCPU-minutes."]}}